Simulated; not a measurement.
{"formula": "InGa3O6", "space_group": "P-1", "property": "pair of antisites", "of": {"defect": "Ga and In on each other's sites", "charge": 0}, "method": {"name": "r²SCAN supercell, relaxed in a fixed cell", "program": "dft", "known_error": "It wasn't checked against measurement; in seven tests a larger cell changed it by up to 0.34 eV, and may change it by more where the two atoms aren't neighbours or leave their sites."}, "notes": ["Two nearby atoms of unlike elements, from among Ga and In, were exchanged in a supercell of 100 atoms that repeats every 10.7 Å, and all atoms were relaxed in the fixed cell.", "Only the neutral defect was calculated, though in a crystal with a gap a charged one may cost less.", "An element's sites are numbered in the order in which the structure lists them.", "The remaining notes are on the crystal's structure and ground state.", "The gap in r²SCAN is typically 20 to 30% too narrow, by our tests."], "structure": {"cell": {"a": 6.289, "b": 6.498, "c": 6.677, "alpha": 72, "beta": 61.95, "gamma": 75.79}, "sites": [["In", "2i", 0.0768, 0.3118, 0.195], ["Ga", "2i", 0.1081, 0.1729, 0.7089], ["Ga", "2i", 0.4052, 0.8117, 0.2941], ["Ga", "2i", 0.4222, 0.6883, 0.8169], ["O", "2i", 0.0628, 0.6664, 0.0614], ["O", "2i", 0.1295, 0.9665, 0.2635], ["O", "2i", 0.2392, 0.3233, 0.4042], ["O", "2i", 0.3013, 0.6778, 0.6035], ["O", "2i", 0.3683, 0.0101, 0.7688], ["O", "2i", 0.4555, 0.3527, 0.9321]], "relaxed_in": "r²SCAN", "starting_structure": "an ordered model of a disordered alloy, made by putting other elements into a structure from the Materials Project or the Crystallography Open Database and relaxing it with the learned potential PET-OMat"}, "values": {"energy_to_exchange_two_nearby_atoms_eV": 0.05}, "ground_state": {"method": "r²SCAN", "program": "dft", "energy_above_hull_meV_per_atom": 12, "magnetic_order": "none"}, "notes_on_the_results": {"notes": ["The cheapest pair is Ga3–In (3.18 Å), whose exchange takes 0.05 eV.", "The mean distance to the atoms that were nearest to each site goes from 2.01 to 2.16 Å with In on Ga3's site (6 O) and from 2.16 to 2.02 Å with Ga on In's site (6 O). The only distance that shortens by 0.4 Å or more, to under 3.6 Å, is O–O, from 3.43 to 3.02 Å.", "The crystal's gap in r²SCAN is 2.64 eV, and the swap leaves no level deep in it, and no free electrons or holes.", "A learned potential (PET-OMat) gave DFT its first guesses, and found no other low minimum by pushing the atoms around this pair, leaving aside any in which it goes back. Also relaxed: Ga3–In (3.11 Å), 0.04 eV higher; Ga3–In (3.27 Å), 0.05 eV higher; Ga2–In (3.35 Å), 0.70 eV higher; Ga2–In (3.45 Å), 0.72 eV higher; Ga1–In (3.40 Å), 0.75 eV higher; Ga1–In (3.36 Å), 0.76 eV higher; Ga2–In (3.50 Å), 0.76 eV higher; Ga1–In (3.42 Å), 0.81 eV higher; Ga1–In (3.54 Å), 0.84 eV higher."]}, "run_times": {"this_property": ["The learned potential PET-OMat, relaxations of a supercell with an antisite pair (100 atoms, 10 defect positions): 43 s on 16 vCPUs (Intel Xeon).", "r²SCAN relaxation in a fixed cell, 11 runs (100 atoms, 8 k-points): from 35 s to 59 s (both of those: 4 steps) on 16 vCPUs (AMD EPYC), summing to 8.2 min.", "r²SCAN single point, 24 runs: from 16 s (20 atoms, 90 k-points) to 82 s (100 atoms, 18 k-points) on 16 vCPUs (AMD EPYC), summing to 24 min.", "r²SCAN single point (20 atoms, 40 k-points): 18 s on 4 vCPUs (AMD EPYC).", "Together these used 8.8 vCPU-hours.", "Its runs, timed or not, include those on the perfect crystal."]}}